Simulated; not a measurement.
{"formula": "Ba3SnTeS4", "space_group": "Cmcm", "property": "point defect", "of": {"defect": "Nd on Ba's site", "site": ["Ba", "4c", 0, 0.0498, 0.25]}, "method": {"name": "HSE06 supercell at one k-point, with the atoms held where r²SCAN+rVV10 left them after a search in PBEsol, and corrected for its size, with the 4f electrons of Nd held in the core, as many as Nd³⁺ has", "program": "VASP 6.6.1, with our DFT code for the band gap and the permittivities, and pydefect 0.10.1 for the correction", "known_error": "This sort of defect wasn't checked systematically, but donors' levels deeper than 0.1 eV were 0.3 eV from measured ones on average, and anion vacancies' 0.5 eV; any level at which the 4f shell of Nd gains or loses an electron is missing, and so is any charge that needs one."}, "notes": ["Charges from +1 to −1 were calculated, in a supercell of 54 atoms whose images lie 9.8 Å apart. There, at one mean-value k-point, away from Γ, VASP relaxed twelve defect structures with PBEsol, and then, with r²SCAN+rVV10, the best at each charge that the defect held. A relaxation stops, often at its first step in the second functional, once it is predicted to gain under 4 meV more in the first or 8 meV in the second, and that gain is counted. One that runs out of steps may have up to 50 meV left. The size correction (after Kumagai and Oba) uses a static permittivity of 13 to 27 by axis. Of two sites it is on the one that is lowest at a charge of +1, by 0.03 eV in PBEsol. Its other charges were started only there, and on another site its levels may differ.", "This Nd has its usual valence at a charge of +1, so at −1 the last electrons may be trapped on the host's atoms beside it. Only the nearest neighbours are listed, so longer bonds may be left out.", "The remaining notes are on the crystal's structure and ground state.", "The gap in r²SCAN+rVV10 is typically 20 to 30% too narrow, by our tests.", "With spin–orbit coupling a gap in r²SCAN+rVV10 is usually too narrow, so it needn't be nearer the real one than the gap without."], "caution": "Some of these results are doubtful; see the notes after them.", "structure": {"cell": {"a": 6.968, "b": 16.442, "c": 9.795}, "sites": [["Ba", "4c", 0, 0.0498, 0.25], ["Ba", "8f", 0, 0.3456, 0.0164], ["Sn", "4c", 0, 0.8162, 0.25], ["Te", "4c", 0, 0.504, 0.25], ["S", "8f", 0, 0.1068, 0.5475], ["S", "8g", 0.2264, 0.2313, 0.25]], "relaxed_in": "r²SCAN+rVV10", "starting_structure": "a calculated one from the Open Quantum Materials Database"}, "values": {"host_band_gap_eV": 2.76, "stable_charges": [1, -1], "transition_levels": [{"charges": "+1/-1", "above_valence_band_eV": 1.63, "below_conduction_band_eV": 1.13}]}, "ground_state": {"method": "r²SCAN+rVV10", "program": "our DFT code", "energy_above_hull_meV_per_atom": 10, "magnetic_order": "none"}, "notes_on_the_results": {"notes": ["VASP then ran HSE06 on three of the defect's structures and on the perfect cell, with the atoms held. Those are the states that were stable in r²SCAN or might become so, and the hybrid hasn't tested any other charge. The valence-band top is the perfect cell's highest level, moved by r²SCAN's step from its k-point to the true top, and the gap of 2.8 eV is HSE06's by our DFT code. These values leave out spin–orbit coupling, which narrows the ground state's gap by 0.13 eV.", "As the Fermi level rises through the gap, the defect's charge goes from +1 to −1. (+1/−1) lies 1.63 eV above the valence-band top and 1.13 eV below the conduction-band bottom. It takes more than one electron at once (negative U), and there the charge 0 lies 0.20 eV higher.", "Counting from the valence-band top, the study from r²SCAN+rVV10's energies, in the same gap, has (+1/−1) at 1.67 eV.", "At a charge of +1, it has 6 S at 2.95 to 3.25 Å and 2 Te at 3.37 Å, where Ba had 6 S at 3.06 to 3.37 Å and 2 Te at 3.56 Å. At a charge of −1, it has 4 S at 2.69 to 3.01 Å and 2 Te at 3.28 Å, where Ba had 6 S at 3.06 to 3.37 Å and 2 Te at 3.56 Å (of which 2 S are now 3.82 Å away), and 2 S atoms have moved 0.8 to 0.9 Å off their sites.", "At a charge of −1 at least one starting structure didn't settle, or rearranged the whole cell, and is left out. The 4f electrons of Nd are held in the core, so any band edge, level or trapping that they would bring is left out.", "HSE06 often makes so wide a gap too narrow, by a few tenths of an eV or, in the widest, by over 2 eV, so levels may lie further from one edge or both than is given, and one just inside the true gap may be missed."]}, "run_times": {"this_property": ["Our DFT code, r²SCAN single point, 2 runs (18 atoms): 21 s (72 k-points) and 22 s (24 k-points) on 4 vCPUs (AMD EPYC).", "Our DFT code, r²SCAN single point with band energies (18 atoms, 24 k-points, bands at 49 k-points): 18 s on 16 vCPUs (AMD EPYC).", "Our DFT code, r²SCAN single point with band energies (18 atoms, 24 k-points, bands at 8 k-points): 21 s on 4 vCPUs (AMD EPYC).", "Our DFT code, HSE06 single point (18 atoms, 32 k-points): 1.9 min on 32 vCPUs (Intel Xeon).", "Our DFT code, r²SCAN single point with band energies (18 atoms, 45 k-points, bands at 4 k-points): 22 s on 4 vCPUs (Intel Xeon).", "Our DFT code, r²SCAN DFPT Γ-point phonons, permittivity and Born charges with their ground state (18 atoms, 36 k-points, further k-points of its own for the field's response): 56 s on 16 vCPUs (AMD EPYC).", "Our DFT code, r²SCAN DFPT Γ-point phonons with their ground state (18 atoms, 120 k-points): 73 s on 16 vCPUs (AMD EPYC).", "pydefect, finite-size charge corrections, 13 runs: 2 to 4 s each on 4 vCPUs, summing to 40 s.", "Its runs, timed or not, include those on the perfect crystal, and the semilocal search for the defect's structures."]}}